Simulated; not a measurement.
{"formula": "Ti2Si2O7", "space_group": "C2/m", "property": "band gap and magnetic moments under pressure", "method": {"name": "r²SCAN+U (U = 1.4 eV on Ti), from cells of slightly less and more volume with the shape and atoms relaxed, at 0 K", "program": "dft", "known_error": "In our tests of r²SCAN on nine mostly stiff crystals without moments, the gap's dE/d ln V was on average 1.0 eV from the measured one and its dE/dP 7 meV per GPa, though a soft crystal's error per GPa can be many times that, and those tests say nothing of a magnet's slopes."}, "notes": ["The remaining notes are on the crystal's structure and ground state.", "r²SCAN+U can choose the wrong magnetic order, or give one to a crystal that really has none.", "A U can give moments to a compound with one d electron that really has none, as it does the metal SrVO₃, and VO₂, whose ions really pair."], "caution": "Some of these results are doubtful; see the notes after them.", "values": {"gap_slope_with_pressure_meV_per_GPa": -4.2, "gap_slope_with_log_volume_eV": 0.76, "least_direct_gap_slope_with_log_volume_eV": 0.94, "log_moment_slope_with_log_volume": 0.2, "hydrostatic_bulk_modulus_GPa": 180}, "structure": {"cell": {"a": 6.401, "b": 8.435, "c": 4.606, "beta": 101.97}, "sites": [["Ti", "4g", 0, 0.3106, 0], ["Si", "4i", 0.2282, 0, 0.4067], ["O", "2c", 0, 0, 0.5], ["O", "4i", 0.3957, 0, 0.7249], ["O", "8j", 0.2397, 0.1589, 0.2075]], "relaxed_in": "r²SCAN+U (U = 1.4 eV on Ti)", "starting_structure": "a calculated one from the Open Quantum Materials Database"}, "ground_state": {"method": "r²SCAN+U", "program": "dft", "energy_above_hull_meV_per_atom": 3, "band_gap_eV": 2.05, "magnetic_order": "antiferromagnetic"}, "notes_on_the_results": {"notes": ["With 2% less and more volume (steps of 0.02 in ln V), and the shape and atoms relaxed, in the same magnetic order, the pressure changes by +3.73 and −3.47 GPa, which is a bulk modulus of 180 GPa. Each 1% of volume changes a by 0.22%, b by 0.45% and c by 0.33%, and the angles too.", "The r²SCAN+U gap changes by −15 meV when squeezed and by +15 meV when stretched, so dE/d ln V is 0.76 eV and dE/dP is −4.2 meV per GPa.", "The least direct gap changes by −19 meV when squeezed and by +19 meV when stretched, so its dE/d ln V is 0.94 eV and its dE/dP is −5.2 meV per GPa.", "The integral of the spin density's size, which is 0.19 μB per atom, changes by −0.39% when squeezed and by +0.43% when stretched, so d ln m/d ln V is 0.20.", "Its elastic constants didn't settle whether the structure is mechanically stable, and these results are for it with its symmetry kept.", "A slope of under 1 eV in the volume is within the method's error, so even its sign is unsure."]}, "run_times": {"this_property": ["r²SCAN+U relaxation in a fixed cell, 9 runs (11 atoms, 324 k-points, spin-polarised): from 21 s (3 steps) to 45 s (5 steps) on 16 vCPUs (AMD EPYC), summing to 4.8 min.", "r²SCAN+U single point with band energies, 3 runs (11 atoms, 324 k-points, bands at 74 k-points, spin-polarised): 16 to 18 s each on 16 vCPUs (AMD EPYC), summing to 51 s.", "Together these used 90 vCPU-minutes."]}}